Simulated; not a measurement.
{"formula": "Ba2CaPd3O6", "space_group": "Fmmm", "property": "point defect", "of": {"defect": "F on O's site", "site": ["O", "32p", 0.1875, 0.1171, 0.3986]}, "method": {"name": "HSE06 supercell at one k-point, with the atoms held where r²SCAN left them after a search in PBEsol, and corrected for its size", "program": "VASP 6.6.1, with our DFT code for the band gap and the permittivities, and pydefect 0.10.1 for the correction"}, "notes": ["The study in r²SCAN has these doubts. A charge more negative than −1 would be unusual for this defect, and isn't counted. Its last electrons may be trapped on the host's atoms beside it. Whether a charge more negative than −1 is stable isn't known, since that turns on an energy that this method can't give. The hybrid ran only on its structures, so a level beside a charge of −2 isn't settled here either.", "Only the nearest neighbours are listed, so longer bonds may be left out.", "In such a compound of Pd, HSE06's gap may be too wide as well as too narrow, and the levels' depths err with it.", "The remaining notes are on the crystal's structure and ground state.", "In our tests on compounds of Rh, Ir, Pd, Pt or Au with oxygen or a halogen, the gap in r²SCAN was typically 30 to 50% narrower than HSE06's, which may itself be too wide."], "caution": "Some of these results are doubtful; see the notes after them.", "values": {"host_band_gap_eV": 3.06, "stable_charges": [1, 0, -1], "further_charges_may_be_stable": true, "transition_levels": [{"charges": "+1/0", "above_valence_band_eV": 1.34, "below_conduction_band_eV": 1.72}, {"charges": "0/-1", "above_valence_band_eV": 1.94, "below_conduction_band_eV": 1.12}]}, "structure": {"cell": {"a": 8.768, "b": 11.472, "c": 15.015}, "sites": [["Ba", "8f", 0.25, 0.25, 0.25], ["Ba", "8h", 0, 0.2319, 0], ["Ca", "8i", 0, 0, 0.3291], ["Pd", "8g", 0.3257, 0, 0], ["Pd", "16n", 0.1584, 0, 0.1516], ["O", "16m", 0, 0.1175, 0.1947], ["O", "32p", 0.1875, 0.1171, 0.3986]], "relaxed_in": "r²SCAN", "starting_structure": "a measured one from the Crystallography Open Database"}, "ground_state": {"method": "r²SCAN", "program": "our DFT code", "energy_above_hull_meV_per_atom": 0, "magnetic_order": "none"}, "notes_on_the_results": {"notes": ["Charges from +1 to −3 were calculated, in a supercell of 96 atoms whose images lie 11.5 Å apart. There, at one mean-value k-point, away from Γ, VASP relaxed 22 defect structures with PBEsol, and then, with r²SCAN, the best at each charge that the defect held. A relaxation stops, often at its first step in the second functional, once it is predicted to gain under 4 meV more in the first or 8 meV in the second, and that gain is counted. One that runs out of steps may have up to 50 meV left. The size correction (after Kumagai and Oba) uses a static permittivity of 12 to 67 by axis. Of two sites it is on the one that is lowest at a charge of +1, by 0.17 eV in PBEsol. Its other charges were started only there, and on another site its levels may differ.", "VASP then ran HSE06 on five of the defect's structures and on the perfect cell, with the atoms held. Those are the states that were stable in r²SCAN or might become so, and the hybrid hasn't tested any other charge. The valence-band top is the perfect cell's highest level, moved by r²SCAN's step from its k-point to the true top, and the gap of 3.1 eV is HSE06's by our DFT code.", "As the Fermi level rises through the gap, the defect's charge seems to go from +1 to 0, then −1, then −2, then −3. (+1/0) lies 1.34 eV above the valence-band top and 1.72 eV below the conduction-band bottom. (0/−1) lies 1.94 eV above the valence-band top and 1.12 eV below the conduction-band bottom. (−1/−2) isn't settled, and came out 2.26 eV above the valence-band top and 0.80 eV below the conduction-band bottom. (−2/−3) isn't settled, and came out 3.04 eV above the valence-band top and 0.02 eV below the conduction-band bottom.", "Counting from the valence-band top, the study from r²SCAN's energies, in the same gap, has (+1/0) at 1.38 eV; (0/−1) at 1.73 eV; (−1/−2) at 2.33 eV; (−2/−3) at 2.89 eV. Not all of that study's levels are settled.", "At a charge of +1, it has 2 Pd at 2.15 to 2.20 Å, 1 Ca at 2.39 Å and 2 Ba at 2.76 to 3.02 Å, where O had 2 Pd at 2.04 Å, 1 Ca at 2.37 Å and 2 Ba at 2.76 to 2.83 Å. At a charge of 0, with one unpaired electron and 68% of the atoms' spin on one Pd, it has 2 Pd at 2.18 to 2.58 Å, 1 Ca at 2.36 Å and 2 Ba at 2.69 to 2.79 Å, where O had 2 Pd at 2.04 Å, 1 Ca at 2.37 Å and 2 Ba at 2.76 to 2.83 Å, and lies 0.5 Å off the site. At a charge of −1, it has 1 Ca at 2.26 Å, 2 Ba at 2.50 to 2.54 Å and 1 O at 2.72 Å, where O had 2 Pd at 2.04 Å, 1 Ca at 2.37 Å and 2 Ba at 2.76 to 2.83 Å (of which 2 Pd are now 2.86 to 3.07 Å away), and lies 1.1 Å off the site. At a charge of −2, with one unpaired electron and 76% of the atoms' spin on two Pd, it has 1 Ca at 2.22 Å, 3 Ba at 2.51 to 3.06 Å and 2 O at 2.59 to 2.62 Å, where O had 2 Pd at 2.04 Å, 1 Ca at 2.37 Å and 2 Ba at 2.76 to 2.83 Å (of which 2 Pd are now 3.13 to 3.30 Å away), and lies 1.6 Å off the site. At a charge of −3, it has 1 Ca at 2.22 Å, 3 Ba at 2.52 to 2.90 Å and 2 O at 2.57 Å, where O had 2 Pd at 2.04 Å, 1 Ca at 2.37 Å and 2 Ba at 2.76 to 2.83 Å (of which 2 Pd are now 3.18 to 3.35 Å away), and lies 1.7 Å off the site.", "That near the conduction-band bottom, and at so high a charge, (−2/−3) may not lie in the gap at all, given the error of the correction for the cell's size."], "on_the_method": {"known_error": "Twenty donors' levels were 0.13 eV from measured ones on average, but the eight deeper than 0.1 eV were 0.3 off and the worst 1.2."}}, "run_times": {"this_property": ["Our DFT code, r²SCAN single point (24 atoms, 32 k-points): 20 s on 4 vCPUs (Intel Xeon).", "Our DFT code, HSE06 single point with band energies (24 atoms, 32 k-points, bands at 5 k-points): 2.7 min on 16 vCPUs (AMD EPYC).", "Our DFT code, r²SCAN single point with band energies (24 atoms, 63 k-points, bands at 4 k-points): 27 s on 4 vCPUs (Intel Xeon).", "Our DFT code, r²SCAN DFPT Γ-point phonons, permittivity and Born charges with their ground state (24 atoms, 45 k-points, further k-points of its own for the field's response): 1.9 min on 16 vCPUs (AMD EPYC).", "Our DFT code, r²SCAN DFPT Γ-point phonons with their ground state (24 atoms, 189 k-points): 3.7 min on 16 vCPUs (AMD EPYC).", "pydefect, finite-size charge corrections, 27 runs: 2 to 4 s each on 4 vCPUs, summing to 71 s.", "Its runs, timed or not, include those on the perfect crystal, and the semilocal search for the defect's structures."]}}